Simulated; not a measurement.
{"material": "amorphous Tb₂O₃ on monolayer WSe₂", "family": "amorphous insulators on monolayer channels", "design": {"channel": "WSe2", "host": "Tb", "guest": null, "share": 0.1, "nitrogen": 0}, "what": "one periodic stack of partly crystallised Tb₂O₃ and monolayer WSe₂, with two interfaces", "formula": "Tb46W12H8O73Se24", "method": "A stack is periodic, with one perfect trigonal prismatic sheet of 12 formula units between the two faces of a film of the insulator. The film was melted and quenched alone by the learned potential PET-MAD, with every mass set to 25 u, and four hydrogens on each face, which extra anions balance (two H₂O in an oxide). Restraints kept it within 21 Å, the anions apart, and each hydrogen on an anion near its face. That potential, with D3's dispersion, laid the sheet on the film and set the stack's height. Then r²SCAN+rVV10 relaxed its atoms for up to about eight steps at Γ, and r²SCAN at one other k-point lined up the sheet and the film's middle by the potentials at their atoms. The insulator's edges are medians over 6 cells of the glass alone, which PET-MAD quenched and r²SCAN relaxed. They are from PBE0 with 1/ε∞ of exact exchange, in one snapshot of PET-MAD's zero-point and 300 K vibrations. The sheet is cut from the 2H crystal, as r²SCAN+rVV10 relaxes that. Its edges are the free sheet's in HSE06, each moved as spin–orbit coupling moves r²SCAN's. The code is our DFT code, but for the crystal, the spin–orbit shifts and the glass's ε∞, which are VASP's.", "check_against_measurements": {"summary": "This method failed its check, against 20 barriers for holes by photoemission on MoS₂ and WS₂ of one or more layers. A change of insulator was 1.31 eV off (root mean square), where 0.5 was allowed and predicting no change gives 1.28. The values were 1.0 eV off, and the worst, one each of TiO₂ and ZnO, 2.5 eV. Three changes of channel on silica were 0.95 eV off, against 0.57. Six conduction edges by internal photoemission were from 0.4 eV too low to 1.4 eV too high. These figures are from before hydrogen was tethered to the anions in the melt. The channel's gap, which the barrier for electrons subtracts, is unchecked, as are the density, the permittivity and the bonds.", "properties": {}}, "known_limit": "Where our DFT code holds a lanthanide's 4f shell in the core, it uses pslibrary's PAW files with an added f projector. That projector was set by agreement with VASP, so a repeat in VASP isn't wholly independent.", "caveats": ["The barriers rest on the dipoles of the film's faces, which the potential and the assumed amount of hydrogen set, and the standard errors leave that out. The potential feels no long-range field, and nothing keeps a film unpolarised. So a stack's barriers are for the film's middle, between faces whose own can differ by 2 eV. An insulator that is grown on a sheet may meet it quite differently, and its screening of the sheet's gap isn't included.", "A stack has a gap if r²SCAN gives it over 0.3 eV at its one k-point. The others are averaged in, and the mean is unsound if they are the majority.", "The learned potential treated Tb as Y. DFT has Tb with its 4f shell in the core, so the edges leave out any 4f levels.", "By our own rule, a cell is partly crystallised if its cations' strongest Bragg peak is over half a perfect crystal's. Glassy ones have 0.15 to 0.4 of it, and some lie between.", "The hybrid's gaps of these glasses can miss those of real films by about 2 eV either way. Silica's is 9.9 eV against a measured 8.9 (Afanas'ev and Stesmans, 2000).", "The quick quench leaves defects in some films, such as molecules of water, or silicon with under four anions."], "this_stack": {"electron_barrier_ev": 2.251, "hole_barrier_ev": 1.144, "r2scan_gap_at_one_k_point_ev": 1.904}, "mean_of_all_stacks": {"electron_barrier_ev": 2.622, "hole_barrier_ev": 0.774, "percent_with_a_gap": 100.0}, "partly_crystallised": true, "strongest_bragg_peak_of_the_cations": 0.674, "closest_pair_across_without_hydrogen": {"atoms": "Se–O", "angstrom": 2.92}, "hydrogens_on_no_anion": 0, "oxygens_with_two_or_more_hydrogens": 0, "quench_ps": 14.4, "structure_from_learned_potential": {"lattice_angstrom": [[11.424, 0.0, 0.0], [-5.712, 9.894, 0.0], [0.0, 0.0, 25.101]], "sites_fractional": [["W", 0.1424, 0.6753, 0.0619], ["Se", 0.8089, 0.3408, 0.9953], ["Se", 0.8085, 0.3394, 0.1258], ["W", 0.3067, 0.0059, 0.0629], ["Se", 0.9766, 0.6769, 0.9956], ["Se", 0.9746, 0.6739, 0.1277], ["W", 0.1413, 0.1742, 0.0626], ["Se", 0.8099, 0.843, 0.9961], ["Se", 0.8081, 0.8413, 0.1281], ["W", 0.3082, 0.5101, 0.0622], ["Se", 0.9766, 0.1737, 0.9954], ["Se", 0.9745, 0.1745, 0.1284], ["W", 0.4755, 0.8417, 0.0613], ["Se", 0.1417, 0.5084, 0.9957], ["Se", 0.14, 0.5076, 0.128], ["W", 0.4736, 0.3419, 0.0627], ["Se", 0.142, 0.0082, 0.9963], ["Se", 0.1415, 0.0076, 0.1293], ["W", 0.6418, 0.6752, 0.0613], ["Se", 0.3077, 0.3435, 0.9971], ["Se", 0.307, 0.3429, 0.1284], ["W", 0.8086, 0.0088, 0.0619], ["Se", 0.4744, 0.6741, 0.9949], ["Se", 0.4768, 0.6763, 0.1274], ["W", 0.6404, 0.1728, 0.0614], ["Se", 0.3084, 0.8415, 0.9951], ["Se", 0.3092, 0.84, 0.1286], ["W", 0.8089, 0.5082, 0.0609], ["Se", 0.4702, 0.1737, 0.9974], ["Se", 0.4752, 0.1748, 0.1287], ["W", 0.9761, 0.8424, 0.0624], ["Se", 0.6401, 0.5061, 0.9956], ["Se", 0.6431, 0.5091, 0.1273], ["W", 0.9759, 0.3405, 0.0612], ["Se", 0.6426, 0.0077, 0.9951], ["Se", 0.6413, 0.0078, 0.128], ["O", 0.7177, 0.5413, 0.4387], ["O", 0.2888, 0.77, 0.3345], ["Tb", 0.5326, 0.6833, 0.4932], ["O", 0.1084, 0.4657, 0.7596], ["O", 0.1517, 0.6561, 0.6413], ["Tb", 0.9081, 0.6879, 0.2753], ["O", 0.6738, 0.768, 0.7377], ["Tb", 0.9153, 0.5302, 0.614], ["Tb", 0.2297, 0.2255, 0.5675], ["O", 0.86, 0.876, 0.5137], ["O", 0.9039, 0.5278, 0.7019], ["Tb", 0.5856, 0.3724, 0.4988], ["Tb", 0.8451, 0.8522, 0.3859], ["O", 0.7791, 0.283, 0.3422], ["Tb", 0.9421, 0.9191, 0.5996], ["O", 0.1772, 0.1914, 0.4799], ["Tb", 0.1325, 0.758, 0.4053], ["O", 0.9373, 0.8872, 0.6916], ["O", 0.452, 0.3173, 0.5839], ["O", 0.5179, 0.1541, 0.531], ["O", 0.4837, 0.2815, 0.821], ["O", 0.4472, 0.6637, 0.6354], ["Tb", 0.5733, 0.1403, 0.3703], ["Tb", 0.4546, 0.6433, 0.729], ["O", 0.813, 0.1587, 0.5222], ["O", 0.4207, 0.5615, 0.3377], ["Tb", 0.9669, 0.256, 0.3616], ["Tb", 0.6725, 0.763, 0.8303], ["Tb", 0.371, 0.7561, 0.8388], ["O", 0.3703, 0.4271, 0.7131], ["O", 0.8016, 0.4779, 0.2332], ["O", 0.0044, 0.6264, 0.34], ["O", 0.9908, 0.8186, 0.4283], ["O", 0.2867, 0.9882, 0.3836], ["O", 0.982, 0.744, 0.7744], ["Tb", 0.8234, 0.993, 0.7233], ["O", 0.6263, 0.7298, 0.4113], ["O", 0.5472, 0.2125, 0.7075], ["O", 0.8418, 0.9723, 0.8132], ["O", 0.1328, 0.9687, 0.8439], ["O", 0.363, 0.7644, 0.7455], ["O", 0.0193, 0.3302, 0.4427], ["Tb", 0.9496, 0.0881, 0.4844], ["O", 0.7221, 0.5294, 0.3239], ["O", 0.6924, 0.2766, 0.4463], ["Tb", 0.1533, 0.6136, 0.2804], ["O", 0.4932, 0.2896, 0.3576], ["O", 0.4976, 0.1057, 0.2859], ["Tb", 0.0429, 0.1141, 0.8489], ["O", 0.1941, 0.3007, 0.3724], ["O", 0.1246, 0.7811, 0.2498], ["O", 0.9411, 0.2258, 0.8652], ["Tb", 0.013, 0.7391, 0.8586], ["O", 0.1512, 0.6832, 0.8268], ["Tb", 0.8268, 0.4738, 0.386], ["O", 0.2091, 0.1162, 0.3037], ["O", 0.7633, 0.287, 0.6295], ["O", 0.6835, 0.5338, 0.7859], ["Tb", 0.2149, 0.8716, 0.6231], ["O", 0.014, 0.4298, 0.5701], ["Tb", 0.5469, 0.2025, 0.6162], ["Tb", 0.0296, 0.4442, 0.8446], ["Tb", 0.5211, 0.5193, 0.6101], ["Tb", 0.3687, 0.1099, 0.866], ["O", 0.0867, 0.3992, 0.298], ["O", 0.227, 0.8993, 0.7083], ["O", 0.7872, 0.687, 0.881], ["Tb", 0.911, 0.2136, 0.6082], ["Tb", 0.2261, 0.5334, 0.5976], ["Tb", 0.144, 0.3219, 0.7182], ["Tb", 0.5644, 0.877, 0.6149], ["O", 0.9121, 0.5247, 0.8824], ["O", 0.9812, 0.743, 0.5852], ["O", 0.3017, 0.5702, 0.2379], ["O", 0.5904, 0.8837, 0.8647], ["O", 0.636, 0.5998, 0.539], ["O", 0.461, 0.6326, 0.8141], ["O", 0.8963, 0.8494, 0.3063], ["Tb", 0.4524, 0.7522, 0.3755], ["O", 0.404, 0.974, 0.8189], ["O", 0.7755, 0.9767, 0.6333], ["O", 0.5439, 0.8589, 0.5319], ["O", 0.4289, 0.3894, 0.4457], ["O", 0.8973, 0.057, 0.3976], ["Tb", 0.2424, 0.4144, 0.4519], ["Tb", 0.6059, 0.3331, 0.2768], ["O", 0.1761, 0.032, 0.6055], ["Tb", 0.2754, 0.3923, 0.293], ["Tb", 0.2841, 0.9619, 0.296], ["O", 0.1647, 0.3393, 0.6302], ["O", 0.7958, 0.3209, 0.8056], ["O", 0.5526, 0.9656, 0.4105], ["Tb", 0.5135, 0.3705, 0.7425], ["O", 0.2488, 0.2205, 0.8875], ["O", 0.9858, 0.5795, 0.4534], ["O", 0.0985, 0.1445, 0.7645], ["Tb", 0.8947, 0.3787, 0.496], ["Tb", 0.7221, 0.0959, 0.8382], ["O", 0.4476, 0.9752, 0.6352], ["O", 0.4504, 0.3784, 0.2471], ["O", 0.3468, 0.6398, 0.4436], ["Tb", 0.7059, 0.4158, 0.8514], ["Tb", 0.5603, 0.5131, 0.3789], ["O", 0.0103, 0.1201, 0.5688], ["Tb", 0.8654, 0.6827, 0.5005], ["Tb", 0.6085, 0.0569, 0.4907], ["Tb", 0.2825, 0.1785, 0.3982], ["O", 0.6085, 0.1909, 0.8899], ["Tb", 0.451, 0.99, 0.7349], ["Tb", 0.1011, 0.9545, 0.7514], ["O", 0.7868, 0.4692, 0.5405], ["O", 0.9234, 0.2144, 0.697], ["O", 0.6475, 0.5087, 0.6696], ["Tb", 0.1229, 0.6603, 0.7359], ["Tb", 0.8044, 0.6611, 0.7207], ["O", 0.6716, 0.0579, 0.7496], ["O", 0.3355, 0.4873, 0.5375], ["O", 0.2425, 0.5367, 0.8803], ["Tb", 0.7863, 0.2937, 0.7199], ["H", 0.3928, 0.6344, 0.2279], ["H", 0.1111, 0.0618, 0.3025], ["H", 0.4671, 0.4221, 0.2129], ["H", 0.8312, 0.4507, 0.2021], ["H", 0.7792, 0.6932, 0.919], ["H", 0.6282, 0.1828, 0.9265], ["H", 0.3019, 0.3172, 0.8897], ["H", 0.3084, 0.5163, 0.8654]]}, "structure_after_r2scan": {"lattice_angstrom": [[11.424, 0.0, 0.0], [-5.712, 9.894, 0.0], [0.0, 0.0, 25.101]], "sites_fractional": [["W", 0.106, 0.6843, 0.0644], ["Se", 0.7745, 0.3526, 0.9969], ["Se", 0.7696, 0.3477, 0.1282], ["W", 0.2707, 0.017, 0.0635], ["Se", 0.9411, 0.6861, 0.998], ["Se", 0.938, 0.6839, 0.1306], ["W", 0.1059, 0.1847, 0.0642], ["Se", 0.7734, 0.8521, 0.997], ["Se", 0.7715, 0.8511, 0.1304], ["W", 0.272, 0.5189, 0.0646], ["Se", 0.94, 0.1848, 0.9972], ["Se", 0.9388, 0.1846, 0.1306], ["W", 0.4395, 0.8512, 0.0629], ["Se", 0.1066, 0.5184, 0.9973], ["Se", 0.1048, 0.518, 0.1315], ["W", 0.4377, 0.3513, 0.0637], ["Se", 0.1039, 0.018, 0.9971], ["Se", 0.1061, 0.0179, 0.131], ["W", 0.6059, 0.6849, 0.0631], ["Se", 0.2711, 0.3534, 0.998], ["Se", 0.2724, 0.3517, 0.1311], ["W", 0.7728, 0.0181, 0.0637], ["Se", 0.4378, 0.683, 0.9966], ["Se", 0.4408, 0.6866, 0.1298], ["W", 0.6046, 0.1824, 0.0624], ["Se", 0.2714, 0.8504, 0.9966], ["Se", 0.2738, 0.8519, 0.1301], ["W", 0.7722, 0.5177, 0.0633], ["Se", 0.4366, 0.184, 0.9971], ["Se", 0.4391, 0.1841, 0.1297], ["W", 0.9393, 0.852, 0.0644], ["Se", 0.6045, 0.5167, 0.9967], ["Se", 0.606, 0.5182, 0.1298], ["W", 0.9401, 0.3515, 0.0636], ["Se", 0.6067, 0.0155, 0.9965], ["Se", 0.6053, 0.0177, 0.1299], ["O", 0.72, 0.5345, 0.4365], ["O", 0.2923, 0.7681, 0.3343], ["Tb", 0.5361, 0.6738, 0.4928], ["O", 0.1248, 0.4644, 0.76], ["O", 0.1642, 0.6539, 0.6401], ["Tb", 0.9171, 0.6818, 0.2732], ["O", 0.6884, 0.7674, 0.7373], ["Tb", 0.9279, 0.5277, 0.6131], ["Tb", 0.2424, 0.2301, 0.5615], ["O", 0.8607, 0.865, 0.5181], ["O", 0.9188, 0.526, 0.7021], ["Tb", 0.5919, 0.3647, 0.4974], ["Tb", 0.8438, 0.8447, 0.3804], ["O", 0.7674, 0.2799, 0.3349], ["Tb", 0.9592, 0.9183, 0.601], ["O", 0.1781, 0.1884, 0.4751], ["Tb", 0.1376, 0.7611, 0.4051], ["O", 0.955, 0.8872, 0.6928], ["O", 0.4643, 0.3124, 0.5807], ["O", 0.5309, 0.1457, 0.5299], ["O", 0.4943, 0.2805, 0.82], ["O", 0.4608, 0.6614, 0.6329], ["Tb", 0.5676, 0.1309, 0.3702], ["Tb", 0.4694, 0.6411, 0.7274], ["O", 0.8343, 0.1595, 0.5181], ["O", 0.3772, 0.5212, 0.3561], ["Tb", 0.9565, 0.2428, 0.3559], ["Tb", 0.6848, 0.759, 0.8298], ["Tb", 0.3826, 0.7513, 0.8374], ["O", 0.3873, 0.4245, 0.7078], ["O", 0.8244, 0.4665, 0.2346], ["O", 0.0127, 0.6273, 0.3397], ["O", 0.9966, 0.8301, 0.4263], ["O", 0.2964, 0.9886, 0.3807], ["O", 0.9976, 0.7437, 0.7743], ["Tb", 0.844, 0.9967, 0.7242], ["O", 0.6245, 0.7193, 0.4076], ["O", 0.564, 0.211, 0.7071], ["O", 0.8536, 0.9711, 0.8151], ["O", 0.1468, 0.9687, 0.8444], ["O", 0.3776, 0.762, 0.7452], ["O", 0.0267, 0.3628, 0.4262], ["Tb", 0.9529, 0.0658, 0.4831], ["O", 0.7332, 0.5302, 0.3235], ["O", 0.7021, 0.2708, 0.4438], ["Tb", 0.16, 0.6068, 0.2809], ["O", 0.4971, 0.2824, 0.357], ["O", 0.5012, 0.0987, 0.2835], ["Tb", 0.057, 0.1134, 0.8488], ["O", 0.1689, 0.2644, 0.3678], ["O", 0.1321, 0.77, 0.246], ["O", 0.953, 0.2236, 0.8674], ["Tb", 0.0264, 0.7392, 0.8584], ["O", 0.1614, 0.6794, 0.8265], ["Tb", 0.8349, 0.4691, 0.3857], ["O", 0.2238, 0.1202, 0.2945], ["O", 0.7788, 0.2857, 0.6287], ["O", 0.6989, 0.5335, 0.7848], ["Tb", 0.2336, 0.8723, 0.6208], ["O", 0.0267, 0.4293, 0.5674], ["Tb", 0.5628, 0.2023, 0.615], ["Tb", 0.0406, 0.4424, 0.8453], ["Tb", 0.532, 0.5124, 0.6098], ["Tb", 0.3824, 0.1094, 0.8661], ["O", 0.0815, 0.384, 0.2909], ["O", 0.243, 0.8971, 0.7064], ["O", 0.7926, 0.6756, 0.8808], ["Tb", 0.9289, 0.2139, 0.6064], ["Tb", 0.2404, 0.5342, 0.5935], ["Tb", 0.1596, 0.3226, 0.7165], ["Tb", 0.5822, 0.8761, 0.6145], ["O", 0.9256, 0.524, 0.8859], ["O", 0.992, 0.7396, 0.5845], ["O", 0.3239, 0.5732, 0.2458], ["O", 0.6009, 0.8794, 0.8651], ["O", 0.6421, 0.5877, 0.5367], ["O", 0.4715, 0.6252, 0.8131], ["O", 0.9067, 0.8494, 0.3011], ["Tb", 0.4498, 0.7462, 0.3776], ["O", 0.4138, 0.971, 0.8179], ["O", 0.7944, 0.9778, 0.634], ["O", 0.5612, 0.8562, 0.5314], ["O", 0.4296, 0.3775, 0.4433], ["O", 0.8819, 0.0449, 0.3975], ["Tb", 0.2485, 0.4197, 0.4383], ["Tb", 0.6215, 0.3278, 0.278], ["O", 0.1921, 0.033, 0.6033], ["Tb", 0.2678, 0.3708, 0.2931], ["Tb", 0.2887, 0.957, 0.293], ["O", 0.1754, 0.339, 0.6269], ["O", 0.811, 0.3231, 0.8071], ["O", 0.5503, 0.956, 0.4108], ["Tb", 0.5298, 0.3697, 0.7407], ["O", 0.2628, 0.2197, 0.8913], ["O", 0.9906, 0.5894, 0.455], ["O", 0.106, 0.142, 0.7638], ["Tb", 0.9073, 0.3786, 0.4936], ["Tb", 0.7353, 0.0939, 0.8391], ["O", 0.4648, 0.9749, 0.6349], ["O", 0.4761, 0.4066, 0.2581], ["O", 0.347, 0.6468, 0.4476], ["Tb", 0.7189, 0.4169, 0.8518], ["Tb", 0.5609, 0.5023, 0.3764], ["O", 0.0236, 0.1153, 0.5663], ["Tb", 0.8686, 0.6762, 0.5004], ["Tb", 0.6251, 0.0527, 0.4888], ["Tb", 0.2837, 0.1721, 0.3982], ["O", 0.6153, 0.1903, 0.8909], ["Tb", 0.4678, 0.9888, 0.7341], ["Tb", 0.1203, 0.9548, 0.7512], ["O", 0.794, 0.4616, 0.5393], ["O", 0.9395, 0.216, 0.6961], ["O", 0.6656, 0.5039, 0.6675], ["Tb", 0.1365, 0.6586, 0.7347], ["Tb", 0.8211, 0.6611, 0.7192], ["O", 0.6894, 0.0595, 0.7511], ["O", 0.3445, 0.4806, 0.533], ["O", 0.2534, 0.538, 0.8837], ["Tb", 0.8014, 0.2929, 0.7196], ["H", 0.4145, 0.6391, 0.236], ["H", 0.1255, 0.0672, 0.2946], ["H", 0.5095, 0.4816, 0.2337], ["H", 0.8696, 0.4188, 0.2232], ["H", 0.7915, 0.6814, 0.9191], ["H", 0.6366, 0.1843, 0.9275], ["H", 0.3169, 0.3167, 0.8924], ["H", 0.3178, 0.5109, 0.8731]]}, "definitions": "The barrier for holes is the channel's valence edge less the insulator's, and that for electrons is the insulator's conduction edge less the channel's. By our own rule, the glass's valence edge passes over one filled level for every 20 anions, which in oxides usually puts it 0.2 to 0.7 eV under the highest, and with nitrogen can put it further. Its conduction edge passes over up to as many empty levels that are spread over fewer than ten atoms.", "run_times": ["r²SCAN and HSE06 on the channel in our DFT code, 2 runs (3 to 12 atoms): 24 to 45 s each on 16 vCPUs (AMD EPYC, Intel Xeon).", "melt, quench and vibrations of the glass with PET-MAD, 6 runs (95 atoms): 2,027 to 2,539 s each on 4 vCPUs (AMD EPYC).", "r²SCAN relaxation of the glass in our DFT code, 6 runs (95 atoms): 109 to 561 s each on 16 vCPUs (AMD EPYC, Intel Xeon).", "levels of the glass in our DFT code, once with HSE06 and twice with dielectric-dependent PBE0, 6 runs (95 atoms): 208 to 405 s each on 16 vCPUs (AMD EPYC).", "melt and quench of the film with PET-MAD, 16 runs (127 atoms): 1,798 to 2,448 s each on 4 vCPUs (AMD EPYC).", "relaxation of the sheet on the film with PET-MAD and D3, 16 runs (163 atoms): 345 to 627 s each on 4 vCPUs (AMD EPYC).", "r²SCAN+rVV10 relaxation of the stack in our DFT code, 16 runs (163 atoms): 105 to 261 s each on 16 vCPUs (AMD EPYC, Intel Xeon)."]}